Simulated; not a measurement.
{"formula": "HfN", "space_group": "Fm-3m", "property": "the elastic constants, and the bulk, shear and Young's moduli, in a hybrid", "method": {"name": "small strains in a hybrid, starting from the crystal as relaxed in HSEsol", "program": "dft", "run_in": "HSEsol", "as_run": ["The DFT code strained the relaxed crystal in HSEsol. Its stresses are corrected for a coarse k-mesh by runs of r²SCAN. r²SCAN has next to no gap there, so that correction is rough."], "in_general": "The crystal is strained slightly along each independent direction, in the hybrid that relaxed it and its own magnetic order. Each cell's atoms are relaxed on a coarse k-mesh, and r²SCAN's change of stress on a fine one corrects for that, except in a magnetic or correlated insulator, or where a strain nearly closes r²SCAN's gap. The moduli are Hill's means at 0 K. The DFT code relaxes the crystal and each strained cell's atoms, and gives the stresses. Our own scripts combine them and fit the constants."}, "caution": "Some of these results are doubtful; see the notes after them.", "values": {"bulk_modulus_in_GPa": 303, "shear_modulus_in_GPa": 179, "Young's_modulus_in_GPa": 448}, "structure": {"cell": {"a": 4.491}, "sites": [["Hf", "4a", 0, 0, 0], ["N", "4b", 0.5, 0.5, 0.5]], "relaxed_in": "HSEsol", "starting_structure": "a measured one from the Crystallography Open Database"}, "notes_on_the_results": {"notes": ["The DFT code strained the relaxed crystal in HSEsol. Its stresses are corrected for a coarse k-mesh by runs of r²SCAN. r²SCAN has next to no gap there, so that correction is rough.", "Elastic constants in GPa (atoms relaxed under strains of about 2%): C₁₁ = 662, C₁₂ = 123, C₄₄ = 135.", "A polycrystal, by Hill's mean: bulk modulus 303 GPa, shear modulus 179 GPa, Young's modulus 448 GPa, Poisson's ratio 0.25.", "With 2,744 k-points on the coarse mesh in place of 1,728, the bulk and shear moduli are 303 and 178 GPa, and single strains' stiffnesses move by up to 1%.", "Held at the hybrid's lattice and not its own, and with its atoms relaxed, r²SCAN gives a bulk modulus of 312 GPa and a shear modulus of 175 GPa."], "on_the_method": {"caveats": ["With 2,744 k-points on the coarse mesh in place of 1,728, the bulk and shear moduli are 303 and 178 GPa, and single strains' stiffnesses move by up to 1%."]}}, "run_times": {"this_calculation": ["r²SCAN relaxation in a fixed cell for the elastic constants (2 atoms, 26×26×26 k-mesh, 1 step): 5 s on 4 vCPUs (AMD EPYC).", "r²SCAN relaxation in a fixed cell for the elastic constants, 2 runs (2 atoms, 26×26×26 k-mesh, 1 step): 7 to 15 s each on 16 vCPUs (AMD EPYC).", "HSEsol relaxation in a fixed cell for the elastic constants, 2 runs (2 atoms, 12×12×12 k-mesh, 1 step): 75 s to 1.8 min each on 16 vCPUs.", "r²SCAN single point for the elastic constants, 6 runs (2 atoms): from 3 s (12×12×12 k-mesh) to 15 s (26×26×26 k-mesh) on 4 vCPUs (AMD EPYC), summing to 42 s.", "HSEsol single point for the elastic constants, 2 runs (2 atoms, 14×14×14 k-mesh): 2.9 to 3.3 min each on 16 vCPUs.", "Together these used 2.6 vCPU-hours."]}}